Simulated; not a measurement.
{"film": "amorphous HfAl₂O₅", "guest": "Bi", "charge": "+3", "method": "Plane-wave PAW DFT in our DFT code, at Γ, in fixed periodic cells with one added atom of the guest. Many starts were proposed by a learned potential, and r²SCAN found every structure here, with a cutoff of 330 eV, coarse grids and a held total spin. Energies are single points at those structures, with a free spin and the program's search for lower electronic states, in r²SCAN, r²SCAN+rVV10 and PBEsol at 570 eV, and in HSE06 and DD-PBE0 at 510 eV. (The cutoffs are smooth, and the program's warnings quote their upper ends, 10% higher.) Another method may prefer another site, spin or path than r²SCAN's. DD-PBE0 is PBE0 with 1/ε∞ of exact exchange, here 0.3. A full shell with a wide gap was tested for a magnetic state only in r²SCAN. There is no spin–orbit coupling, and no thermal or zero-point term. A cell's highest filled and lowest empty Kohn–Sham levels are given where they lie at the guest, shifted for its images, which can put them outside the gap.", "cells": "The film is modelled by 6 periodic cells, with no surface, which were chosen from 8 for a low energy and a wide gap. First the learned potential PET-MAD-S 1.6 quenched them from the melt at a median rate of about 70 K/ps, with springs to keep hot anions from pairing. r²SCAN, in an earlier build of our DFT code, then aged each by keeping whichever of over 100 local disturbances lowered it, and r²SCAN+rVV10 relaxed it to zero stress. This record uses 2 of them.", "check_against_measurements": "This film and charge haven't been checked. In the method's main check, which it missed, singly charged ions' barriers in SiO₂ and As₂Se₃ were about a quarter too low. Six looser comparisons were from 56% too low to 31% too high, and four disputed or doubtful measurements were missed by factors of 2 to 9.", "known_errors": "Cells' barriers scatter by a median 21% of their mean. A missed chain leaves a barrier too high, and a missed site too low. Searched twice as hard from another seed, 11 barriers under 2.8 eV moved by a mean of 7% (37% at worst). Higher ones are usually too high: 11 moved by a mean of 12% (39% at worst), mostly downwards. The RPA, at r²SCAN's structures, differed from 113 full shells' barriers by a mean of 4%, and VASP's r²SCAN from 14 barriers by 1%. In cells four times as large, 9 barriers at charge +1 moved by a mean of 1.4%, and 3 other saddles weren't found again. Real films have rarer and deeper traps, and other defects, than a few small cells do.", "film_alone": {"atoms_in_a_cell": {"Al": 28, "Hf": 14, "O": 70}, "density_g_per_cm3": 5.83, "r²SCAN_permittivity_at_Γ_as_a_median_of_three_cells": {"static": 13.56, "optical": 3.38}, "gap_at_Γ_eV": {"r²SCAN": 4.77, "r²SCAN+rVV10": 4.72, "PBEsol": 4.12, "HSE06": 5.89, "DD-PBE0": 7.15}}, "definitions": "A cell's barrier is the highest top on the lowest chain of hops found that takes the guest from its lowest site to a site at least 10 Å away, and counts from the lowest site. The search, in r²SCAN, pulled the guest from the low sites in many directions, ran elastic bands between some of them, converged the saddles that mattered, and relaxed to both sides of each. The other methods were run only at the first site and r²SCAN's one or two highest tops, so they can miss their own highest. It's that atom's own barrier, with no field and no other defect. The charge is the whole cell's, and the barrier has no correction for its images. The film's strain energy is that of its atoms as they stand, with the guest taken away, over the untouched film. Its lasting change compares the last site with the first, each emptied and relaxed. Two of the film's atoms count as bonded up to 0.33 Å over their covalent radii's sum, unless both are Si, Ge, B or P and they share two or more N, O or C neighbours. A bond is listed as broken or made only if their distance also changes by over 0.5 Å, and a metal's contacts with metals, Si or Ge aren't listed.", "this_charge's_mean_energy_over_the_stablest_at_mid-gap_eV": {"r²SCAN": 0.0, "HSE06": 0.0}, "mean_barrier_eV": {"r²SCAN": 4.73, "r²SCAN+rVV10": 4.76, "PBEsol": 4.34, "HSE06": 4.55, "DD-PBE0": 4.56}, "methods_spread_percent_of_r²SCAN's": 9, "methods_agree_on_the_cells'_order": true, "rates": {"about": "log₁₀ of the rate a second of such a move, from each method's mean barrier, with an assumed prefactor of 10¹³ a second, no field, and the film and the charge unchanged. An error of 0.2 eV is 1.5 powers of ten at 400 °C.", "100 °C": {"r²SCAN": -50.9, "r²SCAN+rVV10": -51.3, "PBEsol": -45.6, "HSE06": -48.5, "DD-PBE0": -48.6, "r²SCAN's_slowest_and_fastest_cells": [-53.7, -48.1]}, "400 °C": {"r²SCAN": -22.4, "r²SCAN+rVV10": -22.6, "PBEsol": -19.5, "HSE06": -21.1, "DD-PBE0": -21.1, "r²SCAN's_slowest_and_fastest_cells": [-24.0, -20.9]}}, "by_cell": {"cell 1": {"search": "9 paths that a learned potential proposed, 187 pulls and 7 bands met 123 sites and 41 converged saddles, in 9,949 force calls, of which the last 4,804 gained little or nothing.", "barrier_eV": {"r²SCAN": 4.52, "r²SCAN+rVV10": 4.52, "PBEsol": 4.12, "HSE06": 4.49, "DD-PBE0": 4.53}, "r²SCAN": {"lowest_site": {"film's_bonds_changed": {"broken": {"Al–O": 12, "Hf–O": 2}, "made": {"Al–O": 7, "Hf–O": 4}}, "neighbours_Å": "O 2.10, O 2.24, O 2.29, O 2.36, O 2.52", "guest's_Bader_charge_e": 1.98, "cell's_moment_μB": 0, "lowest_empty_level": {"over_the_film's_valence_edge_eV": 3.45, "share_on_the_guest": 0.49}, "film's_strain_energy_eV": 3.98, "atoms_within_3.6_Å_of_the_guest_xyz": "O 0.91 1.86 -0.35; O -1.44 1.12 1.30; O -1.87 0.45 -1.25; O 2.19 -0.63 -0.61; O -1.79 -1.73 0.35; Al 2.63 1.22 -0.33; O -0.87 -0.80 2.75; Al -2.39 -0.56 1.78; O 0.37 -1.30 -2.76; Al -2.62 1.71 -0.01; O 2.86 0.45 1.36; Al 1.96 -1.60 -2.05; Al -3.00 -1.02 -0.80; Al -0.75 1.05 3.07; Al 3.14 -1.27 0.87; O 1.01 1.33 3.08; O -0.18 1.74 -3.06"}, "highest_top": {"distance_from_the_lowest_site_Å": 2.3, "film's_bonds_changed_since_then": {"broken": {"Al–O": 4, "Hf–O": 1}, "made": {"Al–O": 4, "Hf–O": 1}}, "neighbours_Å": "O 2.07, O 2.07, O 2.23, O 2.35, O 2.53, O 2.66, Al 2.80, Hf 2.94", "guest's_Bader_charge_e": 1.84, "cell's_moment_μB": 0, "highest_filled_level": {"over_the_film's_valence_edge_eV": -0.17, "share_on_the_guest": 0.19}, "film's_strain_energy_eV": 8.11, "atoms_within_3.6_Å_of_the_guest_xyz": "O -0.88 1.25 -1.38; O 0.21 1.20 1.67; O -2.15 -0.19 0.55; O 2.13 0.97 0.20; O 0.01 -2.36 -0.90; O 1.57 -1.37 1.66; Al 1.49 -2.36 0.16; Al 1.87 0.44 2.05; Al -2.52 0.63 -1.17; Hf -0.27 -1.06 -2.73; Al 1.27 2.54 0.79; O 1.52 -0.32 -2.63; Al -2.39 0.89 2.04; O -2.34 -0.89 -2.15; O 2.87 -1.87 -0.78"}, "hops": [{"top_eV": 4.52, "neighbours_at_the_top_Å": "O 2.07, O 2.07, O 2.23, O 2.35, O 2.53, O 2.66, Al 2.80, Hf 2.94", "next_site_eV": 2.72, "neighbours_there_Å": "O 2.08, O 2.22, O 2.32, O 2.35, O 2.38", "guest_moves_Å": 3.9, "film's_largest_move_Å": 1.8, "lesser_sites_passed": 1}, {"top_eV": 3.87, "neighbours_at_the_top_Å": "O 2.14, O 2.24, O 2.33, O 2.38, O 2.41, O 2.61", "next_site_eV": 2.74, "neighbours_there_Å": "O 2.15, O 2.30, O 2.33, O 2.45, O 2.54, O 2.58, O 2.67", "guest_moves_Å": 2.7, "film's_largest_move_Å": 1.7, "lesser_sites_passed": 6}, {"top_eV": 4.25, "neighbours_at_the_top_Å": "O 2.11, O 2.22, O 2.24, O 2.30", "next_site_eV": 1.71, "neighbours_there_Å": "O 2.10, O 2.35, O 2.38, O 2.38, O 2.56, O 2.63", "guest_moves_Å": 3.0, "film's_largest_move_Å": 0.9, "lesser_sites_passed": 1}, {"top_eV": 2.78, "neighbours_at_the_top_Å": "O 2.14, O 2.19, O 2.31, O 2.36, O 2.47", "next_site_eV": 0.52, "neighbours_there_Å": "O 2.22, O 2.26, O 2.41, O 2.47, O 2.53, O 2.63, O 2.70", "guest_moves_Å": 2.7, "film's_largest_move_Å": 1.7, "lesser_sites_passed": 2}, {"top_eV": 0.91, "neighbours_at_the_top_Å": "O 2.21, O 2.26, O 2.34, O 2.49, O 2.51, O 2.65, O 2.70", "next_site_eV": 0.61, "neighbours_there_Å": "O 2.23, O 2.26, O 2.41, O 2.44, O 2.49, O 2.52, O 2.71", "guest_moves_Å": 0.1, "film's_largest_move_Å": 1.3, "lesser_sites_passed": 1}, {"top_eV": 1.26, "neighbours_at_the_top_Å": "O 2.22, O 2.31, O 2.34, O 2.43, O 2.56, O 2.62, O 2.67", "next_site_eV": 0.3, "neighbours_there_Å": "O 2.19, O 2.29, O 2.33, O 2.37, O 2.52, O 2.52", "guest_moves_Å": 0.5, "film's_largest_move_Å": 1.4}], "film's_bonds_changed_at_the_end": {"broken": {"Al–O": 5, "Hf–O": 3}, "made": {"Al–O": 7, "Hf–O": 1}}, "lasting_change_in_the_film_eV": -0.03}}, "cell 2": {"search": "9 paths that a learned potential proposed, 318 pulls and 13 bands met 167 sites and 39 converged saddles, in 15,405 force calls, of which the last 4,902 gained little or nothing.", "barrier_eV": {"r²SCAN": 4.94, "r²SCAN+rVV10": 4.99, "PBEsol": 4.56, "HSE06": 4.62, "DD-PBE0": 4.6}, "r²SCAN": {"lowest_site": {"film's_bonds_changed": {"broken": {"Al–O": 9, "Hf–O": 11}, "made": {"Al–O": 6, "Hf–O": 12}}, "neighbours_Å": "O 2.13, O 2.16, O 2.34, O 2.35, O 2.47, O 2.65", "guest's_Bader_charge_e": 2.02, "cell's_moment_μB": 0, "film's_strain_energy_eV": 5.01, "atoms_within_3.6_Å_of_the_guest_xyz": "O 1.91 0.92 0.24; O 0.12 0.88 -1.97; O 1.58 -1.38 -1.05; O -1.30 1.95 0.11; O 0.07 -2.11 1.29; O -1.75 -1.92 -0.52; O 0.41 0.25 3.01; O 2.55 -1.20 1.62; Al -0.65 -2.74 -1.76; Al 2.02 2.64 0.35; Hf -0.92 2.79 -1.64; Al -1.79 -2.49 1.39; Hf 1.95 -2.78 0.39; O -0.76 -1.43 -3.02; Al 0.03 1.96 2.91; O 0.99 2.95 1.75"}, "highest_top": {"distance_from_the_lowest_site_Å": 8.0, "film's_bonds_changed_since_then": {"broken": {"Al–O": 8, "Hf–O": 12}, "made": {"Al–O": 10, "Hf–O": 13}}, "neighbours_Å": "O 2.10, O 2.15, O 2.36, Al 2.66, O 2.73", "guest's_Bader_charge_e": 1.91, "cell's_moment_μB": 0, "lowest_empty_level": {"over_the_film's_valence_edge_eV": 3.08, "share_on_the_guest": 0.49}, "film's_strain_energy_eV": 7.07, "atoms_within_3.6_Å_of_the_guest_xyz": "O -0.59 0.61 -1.91; O -1.85 -1.10 0.02; O 1.39 0.80 1.73; Al 0.70 -0.78 2.44; O 1.82 -1.66 1.16; O 1.75 -1.08 -1.84; O 2.32 1.36 -0.76; O -0.80 0.30 2.68; O -1.10 2.37 1.28; Hf 1.45 0.69 -2.62; Hf -2.35 -0.64 -1.96; Al 2.99 0.78 0.96; O -0.50 -2.12 2.46; Al 0.17 1.89 2.70"}, "hops": [{"top_eV": 2.84, "neighbours_at_the_top_Å": "O 2.16, O 2.24, O 2.25, O 2.38, O 2.42, O 2.62", "next_site_eV": 0.75, "neighbours_there_Å": "O 2.12, O 2.19, O 2.35, O 2.39, O 2.40, O 2.54", "guest_moves_Å": 0.2, "film's_largest_move_Å": 3.8, "lesser_sites_passed": 2}, {"top_eV": 3.36, "neighbours_at_the_top_Å": "O 2.10, O 2.12, O 2.17, O 2.46", "next_site_eV": 1.63, "neighbours_there_Å": "O 2.11, O 2.13, O 2.30, O 2.36, O 2.63", "guest_moves_Å": 2.3, "film's_largest_move_Å": 2.2}, {"top_eV": 4.89, "neighbours_at_the_top_Å": "O 2.02, O 2.23, O 2.26, O 2.28, O 2.61", "next_site_eV": 2.1, "neighbours_there_Å": "O 2.16, O 2.22, O 2.27, O 2.43, O 2.44", "guest_moves_Å": 3.7, "film's_largest_move_Å": 2.2, "lesser_sites_passed": 1}, {"top_eV": 3.58, "neighbours_at_the_top_Å": "O 2.12, O 2.21, O 2.29, O 2.32", "next_site_eV": 1.49, "neighbours_there_Å": "O 2.19, O 2.26, O 2.33, O 2.33, O 2.57, O 2.64, O 2.66", "guest_moves_Å": 3.4, "film's_largest_move_Å": 1.9, "lesser_sites_passed": 2}, {"top_eV": 4.94, "neighbours_at_the_top_Å": "O 2.10, O 2.15, O 2.36, Al 2.66, O 2.73", "next_site_eV": 2.16, "neighbours_there_Å": "O 2.11, O 2.17, O 2.36, O 2.49, O 2.68, Al 3.10", "guest_moves_Å": 4.4, "film's_largest_move_Å": 1.0, "lesser_sites_passed": 1}, {"top_eV": 3.4, "neighbours_at_the_top_Å": "O 2.20, O 2.24, O 2.42, O 2.46, O 2.57", "next_site_eV": 1.78, "neighbours_there_Å": "O 2.15, O 2.18, O 2.30, O 2.35", "guest_moves_Å": 2.6, "film's_largest_move_Å": 1.8, "lesser_sites_passed": 3}], "film's_bonds_changed_at_the_end": {"broken": {"Al–O": 12, "Hf–O": 11}, "made": {"Al–O": 12, "Hf–O": 10}}, "lasting_change_in_the_film_eV": -1.16}}}, "run_times": ["further relaxations at one charge, in r²SCAN at the searches' cutoff, in our DFT code, 2 runs (113 atoms): 69 to 70 s each on one H100.", "a stretch of the search for hops, in r²SCAN at the searches' cutoff, in our DFT code, 4 runs (113 atoms): 368 to 1,148 s each on one H100.", "searches for saddles and their ends with a learned potential, and not DFT, 4 runs (113 atoms): 313 to 681 s each on one shared H100.", "saddles from proposed paths, in r²SCAN at the searches' cutoff, in our DFT code, 2 runs (113 atoms): 235 to 237 s each on one H100.", "bands that could complete a lower chain, in r²SCAN at the searches' cutoff, in our DFT code (113 atoms): 24 s on one H100.", "single points in r²SCAN, with the search for lower states, in our DFT code, 8 runs (112 to 113 atoms): 158 to 681 s each on 8 vCPUs (AMD EPYC 9755).", "single points in r²SCAN, then r²SCAN+rVV10, then PBEsol, with the search for lower states, in our DFT code, 5 runs (113 atoms): 146 to 209 s each on 8 vCPUs (AMD EPYC 9755).", "single points in HSE06, then DD-PBE0, with the search for lower states, in our DFT code, 5 runs (113 atoms): 17 to 20 s each on one H100.", "relaxations of the film with the guest taken out, in r²SCAN at the searches' cutoff, in our DFT code, 2 runs (112 atoms): 745 to 787 s each on 4 vCPUs (AMD EPYC 9755)."]}